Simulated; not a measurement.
{"formula": "Sr2Zn2Si3", "space_group": "Cmcm", "property": "Bader charges", "method": {"name": "r²SCAN, with Bader's analysis of the density", "program": "our DFT code", "known_error": "In our tests on over 100 crystals, our DFT code's and VASP's mean charges of an element differed by 0.01 e in the median, and by about 0.3 e at most, in perchlorates, where our DFT code's match a calculation with all the electrons."}, "notes": ["Sites are numbered by element in the order of the structure's list, and are given only where an element's atoms differ by 0.05 e or more.", "A Bader charge is not an oxidation state: in a salt it's usually smaller, and in an alloy it also counts how the atoms share the space.", "Our own script averages the atoms' charges, and gives any maximum of the density on a bond between two like atoms of a non-metal or metalloid to those atoms.", "Electrons between the atoms, as in an electride, count as an atom's unless the density has a maximum there."], "values": {"mean_charges_e": {"Sr": 1.31, "Zn": 0.03, "Si": -0.89}, "charges_of_unlike_sites_e": {"Si1": -0.94, "Si2": -0.86}, "mean_basin_volumes_Å3": {"Sr": 18.6, "Zn": 17.2, "Si": 25.4}}, "structure": {"cell": {"a": 4.737, "b": 18.453, "c": 6.77}, "sites": [["Sr", "4c", 0, 0.0507, 0.25], ["Sr", "4c", 0, 0.8419, 0.25], ["Zn", "8f", 0, 0.3156, 0.5601], ["Si", "4c", 0, 0.224, 0.25], ["Si", "8f", 0, 0.4422, 0.0756]], "relaxed_in": "r²SCAN", "starting_structure": "a calculated one from the Alexandria database"}, "ground_state": {"method": "r²SCAN", "program": "our DFT code", "energy_above_hull_meV_per_atom": 98, "magnetic_order": "none"}, "run_times": {"this_property": ["Our DFT code, r²SCAN single point with Bader charges (14 atoms, 360 k-points): 15 s on 16 vCPUs (AMD EPYC)."]}}